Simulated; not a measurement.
{"formula": "BaMgBr4", "space_group": "I4_1/a", "property": "refractive index and optical absorption", "method": {"name": "r²SCAN+rVV10 by independent particles, moved to HSE06's gap, without excitons, local fields, phonons or spin–orbit coupling", "program": "dft", "known_error": "In our tests on 54 crystals with direct gaps over 1.2 eV, it missed the refractive index measured below the gap by 3% on average, while Abbe numbers were about a quarter too high, and absorption near the edge was often only half the measured."}, "notes": ["The onsets rest on HSE06's gap, which is too narrow in such halides, and leave out excitons, which lower a real edge and so take back part of that error. In our tests on five, that gap lay from 1.5 eV under the measured edge of absorption to 0.3 above it.", "The remaining notes are on the crystal's structure and ground state.", "The gap of a halide in r²SCAN+rVV10 is typically 25 to 35% too narrow, by our tests."], "caution": "Some of these results are doubtful; see the notes after them.", "values": {"refractive_index_at_long_wavelengths": 1.79, "electronic_permittivity": 3.2, "refractive_index_at_589_nm": 1.82, "birefringence_at_long_wavelengths": 0.001, "birefringence_at_589_nm": 0.001, "abbe_number": 35, "onset_of_direct_absorption_at_1_per_μm_eV": 5.57, "onset_above_band_gap_eV": 0.06, "onset_of_direct_absorption_at_10_per_μm_eV": 6.1, "direct_absorption_at_589_nm_per_μm": 0, "efficiency_of_an_ideal_solar_cell_0.5_μm_thick_by_direct_absorption_percent": 0.0}, "structure": {"origin_choice": 2, "cell": {"a": 7.133, "c": 15.659}, "sites": [["Ba", "4a", 0, 0.25, 0.125], ["Mg", "4b", 0, 0.25, 0.625], ["Br", "16f", 0.1588, 0.0045, 0.2909]], "relaxed_in": "r²SCAN+rVV10", "starting_structure": "a calculated one from the Alexandria database"}, "ground_state": {"method": "r²SCAN+rVV10", "program": "dft", "energy_above_hull_meV_per_atom": 49, "magnetic_order": "none"}, "notes_on_the_results": {"notes": ["Every transition is moved up by 0.54 eV, which makes the least direct gap 5.52 eV, as in HSE06. That is also its band gap.", "The transition across r²SCAN+rVV10's least direct gap, at Γ, is allowed: its Kane energy 2|p|²/m is 3.84 eV, as a mean over polarisations (5.8 across c and 0.00 along c). That is summed over the 2 transitions within about 0.03 eV of the lowest.", "Some polarisation reaches 1 per μm at 5.54 eV, and at 5.77 eV all of them do, a spread of 0.22 eV. By axis, it is first reached at 5.54 eV across c and 5.77 eV along c.", "Up to 13 eV, the mean ε₂, smoothed by 0.1 eV, has a peak of 5.9 at 7.4 eV.", "Spin–orbit coupling, which is left out, narrows the band gap by 0.08 eV, and may move the onsets by as much."]}, "run_times": {"this_property": ["HSE06 single point with band energies (12 atoms, 16 k-points, bands at 3 k-points): 7 s on 16 vCPUs (AMD EPYC).", "r²SCAN+rVV10 single point with independent-particle optics (12 atoms, 4×4×4 k-mesh, 127 bands, k·p interpolation between the k-points): 48 s on 4 vCPUs (Intel Xeon).", "r²SCAN+rVV10 single point with independent-particle optics (12 atoms, 4×4×4 k-mesh, 1 k-point for the optics, 48 empty bands): 30 s on 4 vCPUs (Intel Xeon).", "Together these used 7.1 vCPU-minutes."]}}